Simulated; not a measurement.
{"what": "The least recoil energy that knocks HfF₃ off a surface, as in sputtering and in the ion step of plasma atomic layer etching", "surface": "a rearranged form of fluorinated monoclinic HfO₂(-111), with F, then modified (O replaced by 2 F: 1 in the cell, or 0.8 per nm²)", "kick": "It's given to the group HfF₃, led by its Hf, along the outward normal. All its atoms get the same velocity, whereas a real collision usually hits one. Of a recoil of the Hf alone, only 76% would be the motion of the group as a whole, so its threshold could be quite different.", "series": "Other records change the material, its ending, the modifier, its coverage, the kicked atoms or the angle.", "method": "Born–Oppenheimer molecular dynamics in plane-wave PAW DFT, with r²SCAN in VASP, a cutoff of 400 eV and no dipole correction. It has Γ alone, Gaussian smearing of 0.08 eV, whose free energy it follows, and the PAW files F, Hf_pv and O.", "search": "The kicked atoms are given one common velocity, and the rest start still, at 0 K. Velocity Verlet moves them on VASP's forces, with no thermostat and a time step that keeps each move under about 0.1 Å. As bonds stretch, the electrons are solved again from spin-polarised starts, and a lower state is taken. A trial near the threshold then goes back to about where that state became the lower. The energy that it still gains is added to the outward motion of the kicked atoms and their ligands. A trial ends once the leading atom has turned back, or has come clear, with whatever it carries, by 2.5 Å more than the covalent radii's sum and at least 4 Å, or by 0.8 Å less once it's over the whole slab and pulled by under 0.2 eV/Å. One that does neither in 1.6 ps or 700 steps, or that nears the slab's next image, counts as not leaving. One that is clear counts as leaving if it has energy to spare. That is its kinetic energy along the normal, less the binding that remains and the numerical drift of the total energy, of which a hot molecule, or one with atoms that weren't kicked, is charged only its rise's share. The binding comes from the slab and the fragment calculated apart, each neutral and as it stands. Kicks are tried until one that takes it off and one that doesn't lie within 6%. That assumes that a stronger kick never does less, which can fail where the atom runs into others or can take them with it. Where that seemed likely, a weaker kick was tried too.", "limits": "This is one site and one direction, and counts only the first flight. What leaves is taken to be neutral, and the electrons stay in their lowest state that was found. Their total spin is free to change, which a real flight may be too quick for, and would then cost more. There are no vibrations, which would spread the threshold, and no spin–orbit coupling, which would lower it for a heavy open-shell atom. It isn't the ion energy at which sputtering begins, since an ion passes on only part of its energy, and that has to be turned outwards.", "check_against_measurements": "Three thresholds in r²SCAN were checked against electron-beam damage. A threshold's largest part is the energy to free an atom, which was checked by 24 elements' cohesive energies, without zero-point or spin–orbit terms. In r²SCAN those are a mean of 0.36 eV (6%) off, and the differences between elements 0.51 eV (25%), of which 94% have the right sign. The three thresholds meet the marks that were set beforehand, and those differences miss theirs, of 20%. Neither check has a surface of this sort, so it's unchecked.", "slab": "Hf₃₆F₅₀O₄₇, over 131 Å². The slab was cut from the bulk crystal, with 3 trilayers, of which the lowest is held. Some of the top layer's O were each exchanged for two F, at places that were sought with the learned potential PET-MAD and ranked in r²SCAN+rVV10. That layer is an oxyfluoride, with about a quarter of the F below the surface. Its back has the same ending, which is held too. All that, and any count in its name, describes the surface as it was first made. A further search with nothing added, on learned potentials and then in DFT, found a rearranged form, which is the start here. Its energy against the first, in eV a cell, is -1.99 in r²SCAN+rVV10, -4.45 in RPBE and -2.62 in rev-vdW-DF2. Back bonds broken: 9 Hf–O and 16 Hf–F. New ones: 8 Hf–F and 11 Hf–O. Some F has gone into the slab, down to 4.9 Å under its top cation. A real surface needn't have this form. The modified layer is the lowest, in r²SCAN+rVV10 in our DFT code, of those that learned potentials proposed after 5,514 trial structures. A plasma leaves a layer that is less ordered, and often thicker. Its lattice is r²SCAN+rVV10's, from our DFT code. Its free atoms were relaxed in r²SCAN in VASP, to a largest force of 0.03 eV/Å.", "threshold_in_r²SCAN": {"eV": 9.31, "between_eV": [9.244, 9.752], "found": "where the spare energy vanishes, by interpolation", "the_Hf_leaves_just_above_it_as": "HfF₃", "ratio_to_the_frozen_removal_energy": 1.02}, "doubts": ["Some of these results are doubtful; see the notes after them."], "the_kicked_atoms": {"about": "In r²SCAN, before the kick. Bonds are judged by distance, up to 1.25 times the covalent radii's sum, but none is counted between a compound's cations, and only one for an H on a non-metal. Bader's charges scatter by about 0.1 e between like atoms.", "kicked_mass_Da": 235.5, "depth_of_the_Hf_under_the_highest_atom_Å": 1.07, "bonds_to_the_rest_Å": {"Hf–F": [2.18, 2.2, 2.21]}, "bonds_within_the_group_Å": {"Hf–F": [1.88, 1.88, 1.88]}, "Bader_charges_e": {"the_kicked_Hf": 2.75, "the_whole_group": 0.76, "mean_of_the_atoms_that_hold_it": {"F": -0.74}}, "the_slab's_gap_on_these_k_points_eV": 5.0}, "frozen_removal_energy": {"about": "The energy to take the kicked atoms far away with every atom frozen, theirs and the slab's, as single points on the r²SCAN structure. The slab and the free atoms are each neutral, and each the lowest that a few starting spins led to. The other methods start from r²SCAN's electronic states, and only rVV10 has long-range dispersion. Nothing relaxes, so it's more than a desorption energy.", "eV": {"r²SCAN": 9.14, "r²SCAN+rVV10": 9.38, "PBEsol": 8.61, "RPBE": 7.72, "HSE06": 9.51}, "the_methods": "agree that it costs energy", "spread_eV": 1.79, "spread_%_of_r²SCAN's": 19.6, "moments_in_r²SCAN_μB": {"free HfF₃": 1, "the slab that is left": 1.0}}, "trials_in_r²SCAN": [{"kick_eV": 6.5, "outcome": "HfF₃ comes clear, but would fall back", "after_fs": 308, "steps_calculated": 104, "highest_rise_of_the_group's_centre_Å": 3.44, "binding_that_remains_eV": 3.02, "spare_eV": -3.09, "drift_of_the_total_energy_%_of_the_kick": 5.5}, {"kick_eV": 9.244, "outcome": "HfF₃ comes clear, but would fall back", "after_fs": 161, "steps_calculated": 55, "highest_rise_of_the_group's_centre_Å": 3.28, "binding_that_remains_eV": 2.99, "spare_eV": -0.06, "drift_of_the_total_energy_%_of_the_kick": 3.2}, {"kick_eV": 9.752, "outcome": "HfF₃ leaves", "after_fs": 155, "steps_calculated": 53, "highest_rise_of_the_group's_centre_Å": 3.32, "kinetic_energy_along_the_normal_eV": 3.72, "binding_that_remains_eV": 2.99, "spare_eV": 0.43, "drift_of_the_total_energy_%_of_the_kick": 3.0}, {"kick_eV": 13.1, "outcome": "HfF₃ leaves", "after_fs": 126, "steps_calculated": 44, "highest_rise_of_the_group's_centre_Å": 3.44, "kinetic_energy_along_the_normal_eV": 7.02, "binding_that_remains_eV": 2.98, "spare_eV": 3.75, "drift_of_the_total_energy_%_of_the_kick": 2.2}], "the_slowest_flight_that_left": {"about": "In r²SCAN, after the kick of 9.752 eV. The rise, the kinetic energy and the pull are along the normal, for the centre of mass of the kicked atoms with any ligands that hung on them, less any that have broken away. Their moment is that within the PAW spheres, which hold only part of it.", "columns": ["fs", "rise_Å", "kinetic_energy_eV", "the_cell's_potential_energy_eV", "pull_back_eV_per_Å", "moment_μB"], "rows": [[20.04, 0.55, 8.56, 1.16, 3.24, 0.0], [38.04, 1.01, 7.07, 2.57, 3.08, 0.0], [62.04, 1.55, 5.63, 3.89, 2.11, 0.0], [86.04, 2.05, 4.81, 4.6, 1.35, 0.0], [110.04, 2.51, 4.3, 5.1, 0.89, 0.0], [137.04, 3.0, 3.91, 5.63, 0.65, 0.0]], "hardest_pull_eV_per_Å": 3.32, "at_a_rise_of_Å": 0.86, "as_HfF₃_comes_clear": {"angle_from_the_normal_deg": 7, "kinetic_energy_of_its_sideways_motion_eV": 0.05, "kinetic_energy_of_its_rotation_and_vibration_eV": 0.03, "kinetic_energy_of_the_slab_eV": 0.38, "largest_move_of_an_atom_of_the_slab_Å": 0.68}}, "tests_of_the_method": {"The frozen removal energy in r²SCAN on a shifted 2×2 mesh": {"eV": 9.14, "difference_eV": 0.0, "difference_%": 0.0}, "The frozen removal energy in r²SCAN with harder or semicore PAW files at 600 eV": {"eV": 9.05, "difference_eV": -0.09, "difference_%": -1.0}}, "structure": {"about": "In Å, with atoms counted from 0.", "cell": [[11.87, 0.0, 0.0], [-4.945, 11.033, 0.0], [0.0, 0.0, 27.1]], "symbols": ["F", "F", "F", "F", "F", "F", "F", "F", "F", "F", "F", "F", "F", "F", "F", "F", "F", "F", "Hf", "Hf", "Hf", "O", "O", "O", "Hf", "Hf", "Hf", "Hf", "Hf", "Hf", "F", "F", "F", "Hf", "Hf", "Hf", "F", "F", "F", "O", "O", "O", "O", "O", "O", "O", "O", "O", "O", "O", "O", "O", "O", "O", "O", "O", "O", "Hf", "Hf", "Hf", "O", "O", "O", "Hf", "Hf", "Hf", "Hf", "Hf", "Hf", "O", "O", "O", "Hf", "Hf", "Hf", "O", "O", "O", "O", "O", "O", "O", "O", "O", "O", "O", "O", "F", "Hf", "Hf", "Hf", "F", "Hf", "Hf", "Hf", "Hf", "Hf", "Hf", "O", "Hf", "Hf", "Hf", "F", "O", "F", "O", "F", "F", "F", "F", "F", "O", "F", "F", "F", "F", "F", "F", "O", "F", "F", "F", "F", "F", "F", "O", "O", "F", "O", "F", "F", "F", "F"], "positions": [[-1.868, 9.308, 2.0], [3.736, 5.632, 2.0], [9.338, 1.95, 2.002], [0.893, 5.012, 2.549], [6.496, 1.331, 2.55], [7.156, 8.689, 2.55], [2.478, 2.904, 2.79], [3.136, 10.257, 2.793], [8.741, 6.584, 2.793], [-0.059, 2.375, 2.91], [6.208, 6.051, 2.912], [0.603, 9.726, 2.913], [7.902, 3.656, 3.112], [2.297, 7.333, 3.113], [-3.308, 11.009, 3.113], [10.588, 0.273, 3.436], [4.982, 3.952, 3.436], [-0.624, 7.63, 3.437], [-1.566, 9.832, 3.786], [9.644, 2.478, 3.787], [4.039, 6.155, 3.787], [4.238, 0.622, 3.831], [-1.368, 4.301, 3.831], [4.898, 7.978, 3.832], [0.721, 3.875, 4.045], [6.986, 7.552, 4.046], [6.326, 0.195, 4.047], [3.796, 2.488, 4.232], [4.457, 9.844, 4.234], [-1.809, 6.166, 4.234], [2.743, 4.551, 4.499], [8.348, 0.873, 4.5], [-2.862, 8.229, 4.502], [1.144, 7.705, 4.713], [6.749, 4.027, 4.713], [0.484, 0.349, 4.714], [1.806, 2.053, 4.871], [8.072, 5.729, 4.874], [2.467, 9.407, 4.875], [5.873, 2.157, 4.941], [0.267, 5.835, 4.941], [6.533, 9.512, 4.942], [-0.677, 2.062, 5.205], [5.588, 5.74, 5.205], [-0.017, 9.419, 5.206], [8.494, 3.226, 5.455], [2.889, 6.904, 5.455], [-2.716, 10.583, 5.456], [4.456, 10.258, 6.171], [3.805, 2.867, 6.205], [-1.796, 6.591, 6.16], [6.607, 0.192, 6.482], [0.977, 3.839, 6.466], [7.245, 7.56, 6.519], [0.86, 7.616, 6.788], [0.212, 0.282, 6.784], [6.468, 3.928, 6.809], [5.528, 1.941, 7.025], [6.136, 9.335, 7.1], [-0.114, 5.626, 7.033], [4.24, 0.421, 7.288], [4.838, 7.771, 7.252], [-1.39, 4.079, 7.276], [0.366, 9.64, 7.271], [5.951, 5.993, 7.31], [-0.321, 2.274, 7.24], [-2.669, 10.871, 7.527], [2.903, 7.15, 7.518], [8.53, 3.514, 7.514], [-1.536, 9.043, 7.578], [9.611, 1.7, 7.563], [4.009, 5.319, 7.552], [8.372, 0.077, 7.774], [2.677, 3.81, 7.76], [-2.881, 7.518, 7.734], [2.372, 9.191, 8.082], [1.715, 1.858, 8.081], [8.046, 5.545, 7.978], [7.208, 1.938, 8.3], [-3.938, 9.336, 8.24], [1.57, 5.565, 8.231], [5.121, 10.246, 8.611], [2.664, -0.043, 9.587], [8.771, 3.685, 9.621], [3.227, 7.186, 9.547], [2.395, 3.71, 9.819], [-3.25, 7.42, 9.759], [0.777, 7.489, 9.88], [2.197, 8.983, 10.259], [7.85, 5.592, 10.098], [1.528, 1.648, 10.242], [6.365, 8.7, 10.407], [4.433, 3.363, 11.028], [5.164, 10.674, 10.64], [-5.298, 8.911, 14.044], [-3.478, 9.409, 10.52], [7.572, 1.994, 10.418], [1.861, 5.676, 10.578], [9.598, 1.563, 10.978], [-1.549, 3.475, 11.312], [4.889, 7.101, 10.898], [-0.714, 11.058, 11.383], [6.671, 6.058, 11.641], [0.208, 0.065, 10.264], [4.482, 2.816, 8.671], [6.014, 6.361, 9.307], [-0.329, 2.579, 9.307], [-1.194, 6.459, 8.538], [-1.457, 9.109, 11.03], [-3.962, 8.604, 12.305], [-0.136, 4.824, 10.46], [3.009, 11.04, 9.864], [-3.825, 3.194, 11.963], [1.593, 4.898, 12.28], [-2.475, 5.362, 11.408], [-1.456, 3.622, 13.155], [0.286, 2.467, 11.632], [6.318, 3.888, 10.151], [3.211, 1.839, 11.316], [1.085, 9.896, 11.669], [-0.565, 11.126, 13.23], [-6.589, 7.676, 12.797], [5.015, 3.501, 12.789], [-9.641, 7.396, 11.762], [-6.793, 9.312, 15.11], [5.678, 1.522, 10.892], [3.932, 5.345, 11.075], [-6.05, 10.322, 12.531], [4.026, 9.029, 11.007], [-4.088, 10.224, 14.635], [-4.594, 7.359, 14.836], [-2.868, 10.852, 11.932], [0.418, 10.121, 9.34]], "held_atoms": [0, 1, 2, 3, 4, 5, 6, 7, 8, 9, 10, 11, 12, 13, 14, 15, 16, 17, 18, 19, 20, 21, 22, 23, 24, 25, 26, 27, 28, 29, 30, 31, 32, 33, 34, 35, 36, 37, 38, 39, 40, 41, 42, 43, 44, 45, 46, 47], "kicked_atoms": [94, 124, 129, 130], "direction_of_the_kick": [0, 0, 1], "moves_of_over_0.2_Å_by_the_end_of_the_trial_at_9.752_eV": {"F 91": [0.03, 0.03, 0.41], "Hf 93": [0.0, 0.03, 0.2], "Hf 94": [-0.18, -0.1, 3.37], "Hf 95": [0.05, -0.05, 0.22], "Hf 100": [0.02, 0.02, 0.32], "F 109": [0.34, -0.2, 0.13], "F 121": [-0.44, -0.42, 0.3], "F 124": [-0.26, -0.1, 3.16], "F 127": [-0.33, 0.43, 0.24], "F 129": [-0.22, -0.05, 3.12], "F 130": [-0.22, -0.1, 3.26]}}, "notes_on_the_results": {"doubts": ["At 9.752 eV, HfF₃ came clear with no moment, though it has an odd number of electrons when neutral. So it's probably an ion there, and the binding that remains, 2.99 eV (31% of the kick), includes the cost of making it neutral. As an ion, it may leave after a weaker kick."]}, "run_times": ["r²SCAN relaxation in VASP (133 atoms): 750 s on 32 vCPUs (AMD EPYC).", "single point in VASP (r²SCAN), 10 runs (129 to 133 atoms): 202 to 2,545 s each on 32 vCPUs (AMD EPYC, Intel Xeon).", "single points of a free atom or molecule in VASP, in several spin states (r²SCAN), 6 runs (4 atoms): 125 to 535 s each on 16 vCPUs (AMD EPYC, Intel Xeon).", "a leg of a r²SCAN trajectory in VASP, 8 runs (133 atoms): 245 to 4,874 s each on 32 vCPUs (AMD EPYC, Intel Xeon).", "single points in VASP (r²SCAN, r²SCAN+rVV10, PBEsol, RPBE), 2 runs (129 to 133 atoms): 213 to 1,534 s each on 32 vCPUs (AMD EPYC, Intel Xeon).", "single points of a free atom or molecule in VASP, in several spin states (r²SCAN, r²SCAN+rVV10, PBEsol, RPBE) (4 atoms): 273 s on 16 vCPUs (AMD EPYC).", "r²SCAN single point in VASP, with Bader's charges by critic2 (133 atoms): 191 s on 32 vCPUs (Intel Xeon).", "single points in VASP (r²SCAN, HSE06), 2 runs (129 to 133 atoms): 1,142 to 9,037 s each on 32 vCPUs (AMD EPYC, Intel Xeon).", "single points of a free atom or molecule in VASP, in several spin states (r²SCAN, HSE06) (4 atoms): 275 s on 16 vCPUs (AMD EPYC)."]}